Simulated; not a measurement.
{"formula": "Y2CuGa3", "space_group": "Pmm2", "property": "Bader charges", "method": {"name": "r²SCAN, with Bader's analysis of the density", "program": "our DFT code", "known_error": "In our tests on over 100 crystals, our DFT code's and VASP's mean charges of an element differed by 0.01 e in the median, and by about 0.3 e at most, in perchlorates, where our DFT code's match a calculation with all the electrons."}, "notes": ["Sites are numbered by element in the order of the structure's list, and are given only where an element's atoms differ by 0.05 e or more.", "A Bader charge is not an oxidation state: in a salt it's usually smaller, and in an alloy it also counts how the atoms share the space.", "Our own script averages the atoms' charges, and gives any maximum of the density on a bond between two like atoms of a non-metal or metalloid to those atoms.", "Electrons between the atoms, as in an electride, count as an atom's unless the density has a maximum there."], "caution": "The crystal's structure or ground state is in some doubt; see the notes after the results.", "structure": {"cell": {"a": 3.708, "b": 4.299, "c": 7.452}, "sites": [["Y", "1a", 0, 0, 0], ["Y", "1b", 0, 0.5, 0.4919], ["Cu", "1c", 0.5, 0, 0.3254], ["Ga", "1c", 0.5, 0, 0.6518], ["Ga", "1d", 0.5, 0.5, 0.1707], ["Ga", "1d", 0.5, 0.5, 0.8317]], "relaxed_in": "r²SCAN", "starting_structure": "a calculated one from the Alexandria database"}, "values": {"mean_charges_e": {"Y": 1.64, "Cu": -0.79, "Ga": -0.83}, "charges_of_unlike_sites_e": {"Ga1": -0.81, "Ga2": -0.82, "Ga3": -0.87}, "mean_basin_volumes_Å3": {"Y": 16.1, "Cu": 19.4, "Ga": 22.4}}, "ground_state": {"method": "r²SCAN", "program": "our DFT code", "energy_above_hull_meV_per_atom": 10, "magnetic_order": "none"}, "notes_on_the_results": {"notes": ["The remaining notes are on the crystal's structure and ground state.", "The crystal lies 10 meV per atom above another structure of this formula, one built by analogy with a form of Y₂CuSi₃, in space group Fmmm."]}, "run_times": {"this_property": ["Our DFT code, r²SCAN single point with Bader charges (6 atoms, 792 k-points): 47 s on 4 vCPUs (Intel Xeon)."]}}